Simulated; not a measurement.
{"material": "amorphous Ge₄₈S₃₇Se₁₅", "family": "infrared chalcogenide glasses", "design": {"base": "Ge", "second": "S", "second_percent": 37, "third": "Se", "third_percent": 15, "fourth": null, "fourth_percent": 0}, "nominal_atomic_percent": {"Ge": 48.0, "S": 37.0, "Se": 15.0}, "method": "A learned potential (a NEP) cooled 6 melts of about 100 atoms (starting temperature 1200 K) at 0.7 K/ps, under 0.3 GPa, and another, PET-MAD, annealed them. r²SCAN+rVV10 then relaxed each glass's atoms and volume at 0 K. The melts were cooled under a load, which was chosen to bring six trial glasses near their measured densities. So fast a quench leaves more disorder than a real glass has, and the composition may really crystallise or unmix. VASP then calculated the cells in r²SCAN+rVV10 at one k-point, without spin. A cell counts as relaxed if no force is over 0.15 eV/Å. A learned potential proposes how the ions follow a strain or a field, and directions in which it slides are pinned. That can leave one cell's modulus a fifth too high. The moduli are Voigt's averages, an upper bound. Neighbours are counted within 0.4 Å of the sum of their covalent radii but not across four-membered rings, and their means are over the atoms. The mean bond length averages each kind of bond's median. The formation energy is from the elements' crystals and molecules, whose runs had their own cutoff and k-meshes, with no correction. The electrons' responses are plain r²SCAN's. The spectrum is of independent electrons on a finer mesh, with the empty bands raised by HSE06's shift. Tauc's line is fitted where α is 100,000 to 400,000 per cm. The index is at 1550 nm, from that spectrum alone. The index leaves out the defects' absorption, below the Tauc gap or under 0.25 eV in r²SCAN. A nearly gapless cell's index can be a fifth from the others'.", "check_against_measurements": {"summary": "Against measurements on chalcogenide films and glasses, this method's mean error, and its root-mean-square error in a change, were: density 3% low and 4% (32 cases, and 1 with no value); Young's modulus 14% low and 20% (32 cases); index 7% high and 11% (18 cases); dielectric constant κ 4% high and 24% (8 cases, and 2 with no value); Tauc gap 22% low and 29% (27 cases). Over amorphous materials of all sorts, they were 1% high and 2% for 50 bond lengths, and 1% high and 13% for 53 coordination numbers. Between like materials the Tauc gap did no better than predicting no change. There were too few cases to judge dielectric constant κ. No formation energy or thermal conductivity was compared.", "properties": {"density": {"bar": "met", "least_change_taken_as_resolved": "10%"}, "Young's modulus": {"bar": "missed, with an error in a change of 20%, against a bar of 13% and 44% for predicting no change", "least_change_taken_as_resolved": "22%"}, "refractive index": {"bar": "missed, with an error in a change of 11%, against a bar of 3.5% and 22% for predicting no change", "least_change_taken_as_resolved": "13%"}, "mean bond length": {"bar": "missed, with an error in a change of 2.7% among films, against a bar of 2% and 22% for predicting no change", "least_change_taken_as_resolved": "4%"}, "mean coordination number": {"bar": "missed, with an error in a change of 13% (15% among films), against a bar of 10% and 69% for predicting no change", "least_change_taken_as_resolved": "17%"}}, "failed": {"Tauc gap, between like materials": "an error in a change of 29%, against a bar of 9% and 24% for predicting no change"}}, "remarks": ["Tauc's line is fitted to the cells' mean r²SCAN spectrum of independent electrons, raised by that much, where α is 100,000 to 400,000 cm⁻¹."], "density_g_per_cm3": {"mean": 3.91, "standard_error": 0.019, "cells": 6}, "youngs_modulus_gpa": {"mean": 31.121, "standard_error": 1.654, "cells": 6}, "refractive_index": {"mean": 3.103, "standard_error": 0.058, "cells": 4}, "static_dielectric_constant": {"mean": 17.263, "standard_error": 1.046, "cells": 4}, "tauc_gap_ev": {"mean": 0.909, "standard_error": 0.1, "cells": 4}, "mean_coordination": {"mean": 2.943, "standard_error": 0.013, "cells": 6}, "mean_bond_length_angstrom": {"mean": 2.387, "standard_error": 0.007, "cells": 6}, "formation_energy_ev_per_atom": {"mean": -0.162, "standard_error": 0.003, "cells": 6}, "reuss_lower_bound_on_youngs_modulus_gpa": 29.097, "neighbours": {"Ge": {"Ge": {"number": 1.056, "median_distance_angstrom": 2.537}, "S": {"number": 1.816, "median_distance_angstrom": 2.319}, "Se": {"number": 0.722, "median_distance_angstrom": 2.448}}, "S": {"Ge": {"number": 2.356, "median_distance_angstrom": 2.319}}, "Se": {"Ge": {"number": 2.311, "median_distance_angstrom": 2.448}}}, "spectrum": {"note": "Near and below the gap it includes the defect states that so fast a quench leaves.", "photon_energy_ev": [0.4, 0.9, 1.4, 1.9, 2.4, 2.9, 3.4, 3.9], "epsilon_2": [0.0, 0.134, 1.79, 3.962, 5.274, 6.259, 7.386, 8.463]}, "notes_on_the_results": {"remarks": ["HSE06's highest filled and lowest empty levels at Γ, which may be a defect's, lie 1.19, 1.40, 1.22, 0.93 eV apart in the cells. It puts the six levels on each side of the gap 0.42 eV further apart, on average, than r²SCAN does.", "The cells' own indices are 3.121, 2.931, 3.149, 3.204, and those cells' mean density is 3.910 g/cm³."]}, "run_times": ["melt and quench on a learned NEP in LAMMPS, and an anneal on PET-MAD-S 1.6, 6 runs (100 atoms): 800 to 1,559 s each on 4 vCPUs (AMD EPYC, Intel Xeon).", "r²SCAN+rVV10 relaxation in VASP, 6 runs (100 atoms): 234 to 1,192 s each on 16 vCPUs (AMD EPYC, Intel Xeon).", "r²SCAN response to a field in VASP, 4 runs (100 atoms): 1,497 to 2,212 s each on 16 vCPUs (AMD EPYC, Intel Xeon).", "r²SCAN+rVV10 force constants in VASP, 4 runs (100 atoms): 414 to 851 s each on 16 vCPUs (AMD EPYC, Intel Xeon).", "r²SCAN+rVV10 elastic constants in VASP, 6 runs (100 atoms): 574 to 1,277 s each on 16 vCPUs (AMD EPYC, Intel Xeon).", "HSE06 levels in VASP, 4 runs (100 atoms): 125 to 356 s each on 16 vCPUs (AMD EPYC, Intel Xeon).", "r²SCAN optical spectrum in VASP, 4 runs (100 atoms): 404 to 460 s each on 16 vCPUs (AMD EPYC, Intel Xeon)."]}